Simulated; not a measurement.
{"formula": "CuGa0.125B0.875Se2", "space_group": "I-42d", "property": "random alloy", "of": {"alloy": "CuGa1-xBxSe2", "x": 0.875}, "method": {"name": "r²SCAN on a special quasirandom cell of 96 atoms, at 0 K and without the entropy of mixing; the gap is HSE06's without spin–orbit coupling, self-consistent on one k-point, plus what a dense mesh adds in the end members, and with degenerate band edges averaged", "program": "The DFT code, and icet 4.0 for the arrangement", "known_error": "In our tests on 14 alloys of tetrahedral semiconductors, the gap (with spin–orbit coupling, where that was calculated) was on average 0.2 eV narrower than the measured one (mostly at low temperature)."}, "notes": ["A point with no name holds a band edge of an end member, and in the alloy may lie on a valley's slope.", "The gap with spin–orbit coupling is HSE06's, less the 0.02 eV that the coupling takes from the end members' gaps in r²SCAN, in proportion.", "In our tests two codes' mixing energies differed by up to 1.3 meV per atom, which here would be 0.05 eV in the interaction parameter.", "The cell holds only 3 Ga atoms, so it is a rough stand-in for a random alloy, above all for the bowing.", "The distances are means over each shared site's 4 nearest atoms.", "Coordinates of k are in the reciprocal axes of the conventional cell."], "values": {"band_gap_eV": 2.44, "band_gap_with_spin_orbit_eV": 2.42, "gap_type": "direct", "valence_top_at": "Γ", "conduction_bottom_at": "Γ", "gaps_to_the_conduction_edge_at_other_points_eV": {"near k = (0.23, 0, 1)": 2.61}, "bowing_at_this_x_eV": 0.15, "end_members_gaps_in_this_structure_eV": {"CuGaSe2": 1.35, "CuBSe2": 2.39}, "mixing_energy_meV_per_atom": 14.7, "interaction_parameter_eV_per_shared_site": 0.537, "formation_energy_eV_per_atom": -0.22, "density_g_per_cm3": 5.69, "volume_Å3_per_atom": 17.48, "volume_above_vegards_law_percent": 0.0, "mean_nearest_neighbour_distances_Å": {"Ga–Se": 2.37, "B–Se": 2.1}}, "structure": {"cell": {"a": 5.325, "c": 9.861}, "sites": [["Cu", "4a", 0, 0, 0], [{"Ga": 0.125, "B": 0.875}, "4b", 0, 0, 0.5], ["Se", "8d", 0.29, 0.25, 0.125]], "relaxed_in": "r²SCAN", "starting_structure": "one between the relaxed CuGaSe2 and CuBSe2, both begun in the structure of CuGaSe2, which is a measured one from the Crystallography Open Database"}, "ground_state": {"method": "r²SCAN", "program": "dft", "energy_above_hull_meV_per_atom": 53}, "notes_on_the_results": {"notes": ["Two conduction states at Γ cross in this series. One is zinc blende's s-like state, which is the lower of the two in CuGaSe2. The cations' order folds the other to Γ from zinc blende's zone boundary, and it's the lower in CuBSe2, whose least gap needn't be at Γ. This cell's edge is the folded one, by an unfolding of its semilocal levels onto zinc blende, with the shift that HSE06 gives them in the end members. So its gap at Γ is direct only by folding, and probably absorbs light weakly. The bowing is taken between the end members' HSE06 gaps to that same state, which are 2.87 eV in CuGaSe2 and 2.39 in CuBSe2.", "Among measured and predicted phases the hull is of Cu3BSe4 (I-42m), BSe (C2/m) and Cu2GaSe3 (Cc), and lies 38 meV per atom below the end members in this structure, from which the mixing energy is taken.", "The structure is the supercell's average, in CuGaSe2's symmetry, and the atoms lie up to 0.34 Å from its sites. A learned potential took the relaxation's first steps, and DFT finished it.", "The formation energy is relative to fcc Cu, α-rhombohedral B, α-Ga and trigonal Se."]}, "run_times": {"this_property": ["r²SCAN single point, 3 runs (8 atoms): from 16 s (75 k-points, spin-polarised) to 24 s (256 k-points) on 4 vCPUs (Intel Xeon), summing to 56 s.", "r²SCAN relaxation (8 atoms, 5×5×5 k-mesh, 5 steps): 35 s on 4 vCPUs (Intel Xeon).", "r²SCAN single point with band energies, 2 runs (8 atoms, 147 k-points): 11 s (bands at 3 k-points) and 34 s (bands at 90 k-points) on 4 vCPUs.", "The learned potential PET-MAD, first guess at the structure, which DFT may not use (8 atoms): 9 s on 4 vCPUs (AMD EPYC).", "r²SCAN single point, 5 runs (8 atoms): from 10 s (96 k-points) to 14 s (288 k-points) on 4 vCPUs, summing to 61 s.", "r²SCAN relaxation, 2 runs (8 atoms, 75 k-points): 10 s (5 steps) and 10 s (6 steps) on 4 vCPUs (Intel Xeon).", "r²SCAN relaxation (96 atoms, 2×2×2 k-mesh, 4 steps): 2.7 min on 16 vCPUs (Intel Xeon).", "r²SCAN single point with band energies, 4 runs (8 atoms): from 7 s (75 k-points, bands at 3 k-points) to 15 s (75 k-points, bands at 61 k-points) on 4 vCPUs (Intel Xeon), summing to 36 s.", "r²SCAN single point with band energies (96 atoms, 1 k-point, bands at 5 k-points): 29 s on 16 vCPUs (AMD EPYC).", "The learned potential PET-MAD, relaxations of the shaken end members, with the choice of their supercell (96 atoms): 48 s on 4 vCPUs (AMD EPYC).", "HSE06 single point with band energies, 4 runs (8 atoms, bands at 3 k-points): from 9 s (75 k-points) to 17 s (12 k-points) on 16 vCPUs, summing to 57 s.", "icet and the learned potential PET-MAD, search for a special quasirandom structure, and its relaxation to start DFT from (96 atoms): 56 s on 4 vCPUs (AMD EPYC).", "r²SCAN+SOC single point with band energies, 2 runs (8 atoms, 12 k-points, bands at 3 k-points): 15 to 20 s each on 4 vCPUs (Intel Xeon).", "HSE06 single point with unfolded bands (96 atoms, 1 k-point, bands at 2 k-points): 21 min on 32 vCPUs (Intel Xeon).", "HSE06 single point with unfolded bands, 2 runs (8 atoms, 12 k-points, bands at 2 k-points): 66 to 84 s each on 16 vCPUs (Intel Xeon).", "r²SCAN single point with unfolded bands, 3 runs (bands at 2 k-points): from 2 s (8 atoms, 12 k-points) to 9.1 min (96 atoms, 1 k-point) on 16 vCPUs (Intel Xeon), summing to 9.5 min.", "Together these used 16 vCPU-hours.", "Its runs, timed or not, include those on its pure end members."]}}